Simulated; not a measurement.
{"formula": "Pt5SnP", "space_group": "P4/mmm", "property": "Bader charges", "method": {"name": "r²SCAN, with Bader's analysis of the density", "program": "our DFT code", "known_error": "In our tests on over 100 crystals, our DFT code's and VASP's mean charges of an element differed by 0.01 e in the median, and by about 0.3 e at most, in perchlorates, where our DFT code's match a calculation with all the electrons."}, "notes": ["Sites are numbered by element in the order of the structure's list, and are given only where an element's atoms differ by 0.05 e or more.", "A Bader charge is not an oxidation state: in a salt it's usually smaller, and in an alloy it also counts how the atoms share the space.", "Our own script averages the atoms' charges, and gives any maximum of the density on a bond between two like atoms of a non-metal or metalloid to those atoms.", "Electrons between the atoms, as in an electride, count as an atom's unless the density has a maximum there.", "The values leave out spin–orbit coupling."], "structure": {"cell": {"a": 3.955, "c": 7.109}, "sites": [["Pt", "1a", 0, 0, 0], ["Pt", "4i", 0, 0.5, 0.2997], ["Sn", "1c", 0.5, 0.5, 0], ["P", "1b", 0, 0, 0.5]], "relaxed_in": "r²SCAN", "starting_structure": "a calculated one from the Materials Project"}, "values": {"mean_charges_e": {"Pt": -0.31, "Sn": 1.2, "P": 0.35}, "charges_of_unlike_sites_e": {"Pt1": -0.55, "Pt2": -0.25}, "mean_basin_volumes_Å3": {"Pt": 17.3, "Sn": 13.9, "P": 10.8}}, "ground_state": {"method": "r²SCAN", "program": "our DFT code", "energy_above_hull_meV_per_atom": 19, "magnetic_order": "none"}, "run_times": {"this_property": ["Our DFT code, r²SCAN single point with Bader charges (7 atoms, 810 k-points): 13 s on 4 vCPUs (AMD EPYC)."]}}